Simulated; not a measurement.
{"formula": "SrPdZn2Sn", "space_group": "Imm2", "property": "plasma frequency and Fermi velocity", "method": {"name": "r²SCAN", "program": "The DFT code and BoltzTraP2 26.3.1", "known_error": "In our tests on 28 metals, its plasma frequencies missed the measured ones by 13% in the median and were mostly too high, most of all in the magnets Fe and FeSn, at 1.7 and 2.6 times the measured."}, "notes": ["BoltzTraP2 interpolated the bands from 308 irreducible k-points. The sums over the Fermi surface are at 300 K, without spin–orbit coupling. The plasma frequency is Drude's, unscreened. All electrons are taken to have one mean free path λ, which isn't calculated. Correlations that make electrons heavier are left out."], "values": {"plasma_frequency_eV": 4.8, "rms_fermi_velocity_1e5_m_per_s": 7.3, "resistivity_times_mean_free_path_1e-16_ohm_m2": 17.1, "lowest_plasma_frequency_eV": 4.56, "highest_plasma_frequency_eV": 4.94, "resistivity_times_mean_free_path_along_best_axis_1e-16_ohm_m2": 15.6, "resistivity_times_mean_free_path_along_worst_axis_1e-16_ohm_m2": 18.0}, "structure": {"cell": {"a": 4.594, "b": 4.653, "c": 10.28}, "sites": [["Sr", "2a", 0, 0, 0], ["Pd", "2b", 0, 0.5, 0.2496], ["Zn", "2a", 0, 0, 0.6399], ["Zn", "2b", 0, 0.5, 0.7403], ["Sn", "2a", 0, 0, 0.3752]], "relaxed_in": "r²SCAN", "starting_structure": "a calculated one from the Alexandria database"}, "ground_state": {"method": "r²SCAN", "program": "dft", "energy_above_hull_meV_per_atom": 134, "magnetic_order": "none"}, "notes_on_the_results": {"notes": ["The plasma frequency is 4.94 eV along c, 4.89 along b and 4.56 along a, with a root mean square of 4.80. On their own k-mesh, these sums have 0.36 states per eV and atom at the Fermi level.", "The resistivity times λ is 15.6 × 10⁻¹⁶ Ω m² along b, 17.9 along a and 18.0 along c, with a harmonic mean of 17.1."]}, "run_times": {"this_property": ["r²SCAN single point with band energies, 3 runs (5 atoms, 432 k-points): from 26 s (bands at 320 k-points) to 51 s (bands at 129 k-points) on 4 vCPUs, summing to 1.7 min.", "BoltzTraP2, band interpolation and Boltzmann transport, 2 runs (5 atoms, 4 bands): 8 s (308 irreducible k-points) and 9 s (129 irreducible k-points) on 4 vCPUs (AMD EPYC).", "Together these used 8.1 vCPU-minutes."]}}